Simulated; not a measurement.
{"formula": "K3Eu(PO4)2", "space_group": "P2_1/m", "property": "magnetic ground state among collinear orders", "method": {"name": "r²SCAN", "program": "dft", "known_error": "On compounds whose moments are Eu's in our tests, it told rightly whether a magnet has a net moment or is an antiferromagnet in 40 of 65, gave a net moment to 25 of the 51 antiferromagnets, and gave moments to all 6 that have no magnetic order. Its competing phases and elements may have used one too. Put on one zero, their energies agreed within 0.13 meV per atom in nine of ten, but about one magnetic run in fifty ended in another state."}, "notes": ["The moments are spins alone, and a site's is that within a sphere whose radius is about 0.4 of its atom's shortest bond.", "r²SCAN puts Eu's filled 4f levels too high, which narrows the gap of a compound of divalent Eu or closes it, and its volume can be 5% too small. It also binds trivalent Eu too weakly, by about 0.6 eV for each Eu atom beyond its usual error, in our test against measurement.", "Beside the open 4f shell of trivalent Ce, Eu or Yb, the gap in r²SCAN usually opens at the 4f levels, and was 4 to 8 times too narrow in our tests on five oxides."], "caution": "Some of these results are doubtful; see the notes after them.", "structure": {"cell": {"a": 7.391, "b": 5.668, "c": 9.479, "beta": 90.76}, "sites": [["K", "2e", 0.0071, 0.25, 0.1907], ["K", "2e", 0.3014, 0.25, 0.9177], ["K", "2e", 0.8632, 0.25, 0.5908], ["Eu", "2e", 0.5076, 0.25, 0.2896], ["P", "2e", 0.3095, 0.25, 0.5727], ["P", "2e", 0.7346, 0.25, 0.9115], ["O", "2e", 0.2154, 0.25, 0.4259], ["O", "2e", 0.5143, 0.25, 0.5455], ["O", "2e", 0.6754, 0.25, 0.0676], ["O", "2e", 0.9401, 0.25, 0.8993], ["O", "4f", 0.2553, 0.028, 0.6569], ["O", "4f", 0.3443, 0.5275, 0.162]], "relaxed_in": "r²SCAN", "starting_structure": "a measured one from the Crystallography Open Database"}, "values": {"magnetic_order": "ferromagnetic", "kind_of_order_is_decided_in_this_method": false, "net_moment_μB_per_formula_unit": 6.0, "magnetisation_T": 0.35, "site_moments_μB": {"Eu": 5.97}, "list_of_orders": [{"order": "parallel spins", "energy_meV_per_magnetic_atom": 0}, {"order": "spins opposed in none of the Eu–Eu pairs at 4.90 Å, none at 6.18 Å and all at 7.39 Å", "energy_meV_per_magnetic_atom": 0.0}, {"order": "spins opposed in all of the Eu–Eu pairs at 4.90 Å, none at 6.18 Å and none at 7.39 Å", "energy_meV_per_magnetic_atom": 0.7}, {"order": "spins opposed in all of the Eu–Eu pairs at 4.90 Å, none at 6.18 Å and all at 7.39 Å", "energy_meV_per_magnetic_atom": 0.7}]}, "ground_state": {"method": "r²SCAN", "program": "dft", "energy_above_hull_meV_per_atom": 0}, "notes_on_the_results": {"notes": ["By their coarse meshes of k-points, the list's energies can be several meV off.", "The lowest orders that were compared lie within 1 meV per magnetic atom of each other, so in this method the crystal would order only below about 10 K, if at all, unless other pairs of spins couple more strongly.", "Learned potentials relaxed some other structures of this formula and put them higher, and DFT didn't calculate them, so one may still be lower.", "Its Eu has a moment of about 6 μB, which marks it as trivalent, or nearly so. The real trivalent ion has no moment in its ground state, since its orbital moment, which is left out here, cancels its spin. r²SCAN also puts its one empty majority-spin 4f level at or just above the Fermi level, which closes any real gap or makes it far too narrow.", "The magnetic order is undecided, since the lowest states are too close to rank with confidence. One of them has opposed spins and no net moment, and the values are for another.", "This is the lowest state found from ten collinear starts. The list's distances and energies, per Eu, are from rougher runs with fewer k-points, on the structure relaxed from parallel spins. With the full k-points, and relaxed only where that promised a gain, the best other state lies within 0.1 meV per Eu of it. In the rougher runs, an opposed order at +1.6 meV per Eu has a gap in r²SCAN that is 0.07 eV wider than parallel spins'. The list leaves out further states, from +0.9 up."]}}